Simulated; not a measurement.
{"formula": "Rb2NaVF6", "space_group": "R-3m", "property": "magnetic ground state among collinear orders", "method": {"name": "r²SCAN+U (U = 1 eV on V)", "program": "dft", "known_error": "On oxides and halides with a U in our tests, it told rightly whether a magnet has a net moment or is an antiferromagnet in 158 of 184, missed measured ordered moments by 0.3 μB on average, and gave an order to 10 of 11 that really have none. Its competing phases and elements may have used one too. Put on one zero, their energies agreed within 0.13 meV per atom in nine of ten, but about one magnetic run in fifty ended in another state."}, "notes": ["The moments are spins alone, and a site's is that within a sphere whose radius is about 0.4 of its atom's shortest bond.", "In our tests on five chlorides and bromides, the gap in r²SCAN with a U was up to 1.5 eV too narrow. We have tested no fluoride, whose gap may be several eV too narrow.", "With a U, an order of the d orbitals can distort a crystal far more than it really does."], "caution": "Some of these results are doubtful; see the notes after them.", "structure": {"cell": {"a": 5.963, "c": 14.672}, "sites": [["Rb", "6c", 0, 0, 0.2492], ["Na", "3a", 0, 0, 0], ["V", "3b", 0, 0, 0.5], ["F", "18h", 0.1539, 0.8461, 0.577]], "relaxed_in": "r²SCAN+U (U = 1 eV on V)", "starting_structure": "a measured one from the Crystallography Open Database"}, "values": {"magnetic_order": "ferromagnetic", "kind_of_order_is_decided_in_this_method": false, "net_moment_μB_per_formula_unit": 2.0, "magnetisation_T": 0.15, "site_moments_μB": {"V": 1.54}}, "ground_state": {"method": "r²SCAN+U", "program": "dft", "energy_above_hull_meV_per_atom": 0}, "notes_on_the_results": {"notes": ["The lowest orders that were compared lie within 1 meV per magnetic atom of each other, so in this method the crystal would order only below about 10 K, if at all, unless other pairs of spins couple more strongly.", "The crystal's structure is within 0.1 Å of space group Fm-3m.", "The crystal's relaxation began in space group Fm-3m with 10 atoms in the primitive cell, and didn't keep that symmetry.", "The magnetic order is undecided, since the lowest states are too close to rank with confidence. One of them has opposed spins and no net moment, and the values are for another.", "This is the lowest state found from five collinear starts. With the full k-points, and relaxed only where that promised a gain, the best other state, in which the share of V–V pairs that are opposed is 2/3 at 5.96 Å and 1/3 at 5.98 Å, lies within 0.1 meV per V of it. The gap depends on the order: in r²SCAN+U and on the same k-points, another state, with opposed spins and no net moment, has a gap that is 0.06 eV wider.", "The electrons with a U may settle in several states, and this is the lowest that a search found in this cell. The orbitals with a U have less symmetry than the starting structure, and the atoms were free to follow. A run that starts from free atoms' orbitals, with high parallel spins, ends instead in a metal. Before DFT's relaxation, which may have begun from a structure that a learned potential had relaxed, that lies 57 meV per atom above the lowest state that a search of the orbitals finds."]}}